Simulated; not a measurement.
{"formula": "Mg2Si5N8", "space_group": "Cc", "property": "large polarons", "method": {"name": "r²SCAN, by Fröhlich's model and Feynman's solution of it, from the band masses, the Born charges and the vibrations at Γ", "program": "dft", "known_error": "In our tests on six simple semiconductors and halides, the electrons' coupling lay within 20% of the value that follows from measurements in five (listed by Devreese, arXiv:cond-mat/0004497) and was half of it in CuCl (whose measured phonon we took from memory), and holes, edges of d or f bands and compounds of Pb, Bi or Po weren't tested."}, "notes": ["Masses are in electron masses, at the polar phonons' energy from each band edge, and α is the Fröhlich coupling. The model leaves out short-range forces, which can trap a carrier whatever its α.", "Here k is in the reciprocal vectors of the cell that is given.", "The remaining notes are on the crystal's structure and ground state.", "The gap in r²SCAN is typically 20 to 30% too narrow, by our tests."], "structure": {"cell": {"a": 14.104, "b": 5.356, "c": 9.542, "beta": 110.98}, "sites": [["Mg", "4a", 0, 0.2368, 0], ["Mg", "4a", 0.0514, 0.2595, 0.6291], ["Si", "4a", 0.0288, 0.2249, 0.3183], ["Si", "4a", 0.2192, 0.0047, 0.0171], ["Si", "4a", 0.2253, 0.3119, 0.271], ["Si", "4a", 0.3319, 0.1856, 0.823], ["Si", "4a", 0.3348, 0.4938, 0.5812], ["N", "4a", 0.0937, 0.0455, 0.4749], ["N", "4a", 0.1007, 0.3964, 0.2335], ["N", "4a", 0.2461, 0.0152, 0.3549], ["N", "4a", 0.2585, 0.2783, 0.1142], ["N", "4a", 0.2898, 0.2257, 0.6319], ["N", "4a", 0.3165, 0.4858, 0.891], ["N", "4a", 0.4561, 0.0886, 0.8958], ["N", "4a", 0.4628, 0.4819, 0.6742]], "relaxed_in": "r²SCAN", "starting_structure": "a calculated one from the Open Quantum Materials Database"}, "values": {"electron_frohlich_coupling": 1.39, "electron_polaron_binding_meV": 111, "electron_polaron_mass_m_e": 0.58, "hole_frohlich_coupling": null, "hole_polaron_binding_meV": null, "hole_polaron_mass_m_e": null, "mean_longitudinal_polar_phonon_meV": 79}, "ground_state": {"method": "r²SCAN", "program": "dft", "energy_above_hull_meV_per_atom": 56, "magnetic_order": "none"}, "notes_on_the_results": {"notes": ["ε∞ is 3.90 and ε₀ is 9.45, and 1/ε∞ − 1/ε₀, as a mean over directions, is 0.149. The longitudinal polar modes that screen most lie between 22 and 138 meV. One mean stands for them only roughly.", "Electrons, at Γ: the conductivity mass is 0.45, and α uses ⟨√m⟩² = 0.44. Summed over the polar modes, α is 1.39, and with a mean phonon of 79 meV the length √(ħ/2mω) is 10.5 Å. The polaron is bound by 111 meV, and its mass is 0.58.", "Holes, at a point near k = (0.14, 0, 0.33): the conductivity mass is 2.9, and α uses ⟨√m⟩² = 3.1. Summed over the polar modes, α is 3.57, and with a mean phonon of 81 meV the length √(ħ/2mω) is 3.9 Å. The polaron is bound by 305 meV, and its mass is 9.1. With the band's anisotropy, the coupling adds to the polaron's mass, to first order, as α = 4.76 would in a round band. By direction and band, the masses run from about 1.5 to 28 or more, so one mass stands for them only roughly. So heavy a carrier, with so short a length, may really be a small polaron, which this model doesn't describe. Many carriers would lie further from the edge than the band was followed, so the conductivity mass and the polaron's mass are rough. The band is no ellipsoid, and by a rough estimate its warping could change the polaron's mass by a tenth to a fifth. None of these numbers for the holes counts as a value, since in some directions their band turns back short of the energy at which its mass is fitted, so that the fitted masses jump from one direction to the next.", "Each band within 0.12 eV of an edge is calculated out to 0.4 Å⁻¹ from it, and interpolated smoothly between the calculated directions. The conductivity mass is from the carriers' mean squared speed in those bands, by Boltzmann's weights. Their kT is set to two fifths of the phonons' energy, so that a parabolic band's current would be carried at that energy.", "For the coupling and the range of masses, a band is taken as a parabola in each direction, which understates α and the polaron's mass where it flattens further out. Where it doesn't reach the phonons' energy, the parabola is fitted where it comes nearest to that, and is rough. In the coupling, a split-off band counts by its Boltzmann factor at 300 K, or is left out if it's over 0.04 eV away and flat in some direction. A polaron's mass is the conductivity mass times the factor that Feynman's whole solution gives for the ellipsoid that best fits its band."]}, "run_times": {"this_property": ["r²SCAN DFPT Γ-point phonons, permittivity and Born charges with their ground state (30 atoms, 30 k-points, further k-points of its own for the field's response): 1.7 min on 16 vCPUs (AMD EPYC).", "r²SCAN single point with band energies, 2 runs (30 atoms, 30 k-points): 31 s (bands at 105 k-points) and 53 s (bands at 196 k-points) on 16 vCPUs (AMD EPYC).", "r²SCAN single point with band energies (30 atoms, 30 k-points, bands at 10 k-points): 24 s on 4 vCPUs (AMD EPYC).", "Together these used 51 vCPU-minutes."]}}